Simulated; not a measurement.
{"series": "Dopants on 6.25% of the Cd sites of wurtzite CdS (1.2×10²¹ cm⁻³)", "what_changes": "the dopant", "about": "These values are gathered from the members' own records, and the series may have further members that aren't given here. A pair of members is compared in the methods that have both. The methods disagree on it if two put it in opposite orders, each by more than any stated margin, and it's otherwise too close to tell if one is within that margin. Signs are counted likewise. A percentage is null where the mean size is within the margin. Agreement between methods doesn't show that they're right.", "quantities": [{"quantity": "free electrons for each dopant, with holes negative", "methods_and_checks": ["Plane-wave PAW calculations in VASP 6.6.1 (our patched build) of ordered supercells with the undoped lattice, on r²SCAN's structures (with rVV10 in a layered host), with no spin–orbit coupling. Our own script unfolds their bands onto the host's."], "members": [{"member": "Al", "note": "In HSE06, r²SCAN, TASK and LAK its effect on the Fermi level is uncertain.", "HSE06": 1.0, "r²SCAN": 1.0, "TASK": 1.0, "LAK": 1.0}, {"member": "Ga", "note": "In HSE06, r²SCAN, TASK and LAK its effect on the Fermi level is uncertain. In r²SCAN, TASK and LAK it mixes so much with the band that its mass is rough.", "HSE06": 1.0, "r²SCAN": 1.0, "TASK": 1.0, "LAK": 1.0}, {"member": "In", "note": "In HSE06 it has a moment. In TASK its carriers are neither clearly free nor clearly bound. In HSE06, r²SCAN and LAK its effect on the Fermi level is uncertain. In TASK a band edge isn't well defined. In HSE06, r²SCAN and LAK it mixes so much with the band that its mass is rough.", "HSE06": 1.0, "r²SCAN": 1.0, "LAK": 1.0}], "agreement": {"margin": 0.15, "all methods": {"on_each_member's_sign": {"agree": 3, "disagree": 0}, "on_each_pair's_order": {"agree": 0, "disagree": 0, "too_close_to_tell": 3}}, "r²SCAN against HSE06": {"on_each_member's_sign": {"agree": 3, "disagree": 0}, "on_each_pair's_order": {"agree": 0, "disagree": 0, "too_close_to_tell": 3}, "mean_difference": 0.0, "mean_absolute_difference_as_percent_of_the_mean_size": 0.0, "mean_absolute_difference_in_changes_between_members_as_percent_of_their_mean_size": null}, "LAK against HSE06": {"on_each_member's_sign": {"agree": 3, "disagree": 0}, "on_each_pair's_order": {"agree": 0, "disagree": 0, "too_close_to_tell": 3}, "mean_difference": 0.0, "mean_absolute_difference_as_percent_of_the_mean_size": 0.0, "mean_absolute_difference_in_changes_between_members_as_percent_of_their_mean_size": null}, "TASK against HSE06": {"on_each_member's_sign": {"agree": 2, "disagree": 0}, "on_each_pair's_order": {"agree": 0, "disagree": 0, "too_close_to_tell": 1}, "mean_difference": 0.0, "mean_absolute_difference_as_percent_of_the_mean_size": 0.0, "mean_absolute_difference_in_changes_between_members_as_percent_of_their_mean_size": null}}}, {"quantity": "the change in the gap between the host's band edges, at the undoped lattice, in eV", "methods_and_checks": ["Plane-wave PAW calculations in VASP 6.6.1 (our patched build) of ordered supercells with the undoped lattice, on r²SCAN's structures (with rVV10 in a layered host), with no spin–orbit coupling. Our own script unfolds their bands onto the host's. None of these functionals has the carriers' dynamical screening, which narrows a real doped crystal's gap, and only the hybrid has part of their exchange. The gap's narrowing by carriers missed our check: for Si in β-Ga₂O₃ and Zn in GaAs, HSE06 gave only about 12% of that inferred from measurements, and the meta-GGAs about 5%. For 11 isovalent dopants in tetrahedral hosts and In₂O₃, HSE06's change of gap, with the lattice free, always had the measured sign, and a median error of 0.02 eV, or 18% (15 to 34% in the meta-GGAs). It missed our check on the differences between one host's dopants. The array's shape matters. For 147 dopants in two shapes of cell, scaled to one concentration, r²SCAN's change of gap differed by a median of 0.012 eV (28% of it), and for one in ten by over 0.04 eV, or more than its own size. The edges are the host's own, at Γ and at Γ, and each is the mean of any states that the dopant splits, at one k-point of the cell. Its own states, a split-off one or another valley may lie further into the gap."], "members": [{"member": "Al", "note": "In HSE06, r²SCAN, TASK and LAK its effect on the Fermi level is uncertain.", "HSE06": -0.195, "r²SCAN": -0.085, "TASK": -0.132, "LAK": -0.081}, {"member": "Ga", "note": "In HSE06, r²SCAN, TASK and LAK its effect on the Fermi level is uncertain. In r²SCAN, TASK and LAK it mixes so much with the band that its mass is rough.", "HSE06": -0.342, "r²SCAN": -0.215, "TASK": -0.338, "LAK": -0.205}, {"member": "In", "note": "In HSE06 it has a moment. In TASK its carriers are neither clearly free nor clearly bound. In HSE06, r²SCAN and LAK its effect on the Fermi level is uncertain. In TASK a band edge isn't well defined. In HSE06, r²SCAN and LAK it mixes so much with the band that its mass is rough.", "HSE06": -0.282, "r²SCAN": -0.179, "LAK": -0.166}], "agreement": {"margin": 0.01, "all methods": {"on_each_member's_sign": {"agree": 3, "disagree": 0}, "on_each_pair's_order": {"agree": 3, "disagree": 0}}, "r²SCAN against HSE06": {"on_each_member's_sign": {"agree": 3, "disagree": 0}, "on_each_pair's_order": {"agree": 3, "disagree": 0}, "mean_difference": 0.113, "mean_absolute_difference_as_percent_of_the_mean_size": 41.5, "mean_absolute_difference_in_changes_between_members_as_percent_of_their_mean_size": 16.3}, "LAK against HSE06": {"on_each_member's_sign": {"agree": 3, "disagree": 0}, "on_each_pair's_order": {"agree": 3, "disagree": 0}, "mean_difference": 0.122, "mean_absolute_difference_as_percent_of_the_mean_size": 44.8, "mean_absolute_difference_in_changes_between_members_as_percent_of_their_mean_size": 15.6}, "TASK against HSE06": {"on_each_member's_sign": {"agree": 2, "disagree": 0}, "on_each_pair's_order": {"agree": 1, "disagree": 0}, "mean_difference": 0.0335, "mean_absolute_difference_as_percent_of_the_mean_size": 12.5, "mean_absolute_difference_in_changes_between_members_as_percent_of_their_mean_size": 40.1}}}, {"quantity": "the change in the gap once the lattice is free, in eV", "methods_and_checks": ["Plane-wave PAW calculations in VASP 6.6.1 (our patched build) of ordered supercells with the undoped lattice, on r²SCAN's structures (with rVV10 in a layered host), with no spin–orbit coupling. Our own script unfolds their bands onto the host's. None of these functionals has the carriers' dynamical screening, which narrows a real doped crystal's gap, and only the hybrid has part of their exchange. The gap's narrowing by carriers missed our check: for Si in β-Ga₂O₃ and Zn in GaAs, HSE06 gave only about 12% of that inferred from measurements, and the meta-GGAs about 5%. For 11 isovalent dopants in tetrahedral hosts and In₂O₃, HSE06's change of gap, with the lattice free, always had the measured sign, and a median error of 0.02 eV, or 18% (15 to 34% in the meta-GGAs). It missed our check on the differences between one host's dopants. The array's shape matters. For 147 dopants in two shapes of cell, scaled to one concentration, r²SCAN's change of gap differed by a median of 0.012 eV (28% of it), and for one in ten by over 0.04 eV, or more than its own size. The edges are the host's own, at Γ and at Γ, and each is the mean of any states that the dopant splits, at one k-point of the cell. Its own states, a split-off one or another valley may lie further into the gap. To that is added the undoped host's change of gap, in r²SCAN, under the strain that would free the doped cell."], "members": [{"member": "Al", "note": "In HSE06, r²SCAN, TASK and LAK its effect on the Fermi level is uncertain.", "HSE06": -0.188, "r²SCAN": -0.078, "TASK": -0.125, "LAK": -0.074}, {"member": "Ga", "note": "In HSE06, r²SCAN, TASK and LAK its effect on the Fermi level is uncertain. In r²SCAN, TASK and LAK it mixes so much with the band that its mass is rough.", "HSE06": -0.331, "r²SCAN": -0.204, "TASK": -0.327, "LAK": -0.194}, {"member": "In", "note": "In HSE06 it has a moment. In TASK its carriers are neither clearly free nor clearly bound. In HSE06, r²SCAN and LAK its effect on the Fermi level is uncertain. In TASK a band edge isn't well defined. In HSE06, r²SCAN and LAK it mixes so much with the band that its mass is rough.", "HSE06": -0.311, "r²SCAN": -0.208, "LAK": -0.195}], "agreement": {"margin": 0.01, "all methods": {"on_each_member's_sign": {"agree": 3, "disagree": 0}, "on_each_pair's_order": {"agree": 2, "disagree": 0, "too_close_to_tell": 1}}, "r²SCAN against HSE06": {"on_each_member's_sign": {"agree": 3, "disagree": 0}, "on_each_pair's_order": {"agree": 2, "disagree": 0, "too_close_to_tell": 1}, "mean_difference": 0.113, "mean_absolute_difference_as_percent_of_the_mean_size": 41.0, "mean_absolute_difference_in_changes_between_members_as_percent_of_their_mean_size": 16.8}, "LAK against HSE06": {"on_each_member's_sign": {"agree": 3, "disagree": 0}, "on_each_pair's_order": {"agree": 2, "disagree": 0, "too_close_to_tell": 1}, "mean_difference": 0.122, "mean_absolute_difference_as_percent_of_the_mean_size": 44.2, "mean_absolute_difference_in_changes_between_members_as_percent_of_their_mean_size": 16.1}, "TASK against HSE06": {"on_each_member's_sign": {"agree": 2, "disagree": 0}, "on_each_pair's_order": {"agree": 1, "disagree": 0}, "mean_difference": 0.0335, "mean_absolute_difference_as_percent_of_the_mean_size": 12.9, "mean_absolute_difference_in_changes_between_members_as_percent_of_their_mean_size": 41.3}}}, {"quantity": "the Fermi level's depth into the conduction band, in eV", "methods_and_checks": ["Plane-wave PAW calculations in VASP 6.6.1 (our patched build) of ordered supercells with the undoped lattice, on r²SCAN's structures (with rVV10 in a layered host), with no spin–orbit coupling. Our own script unfolds their bands onto the host's. The rise of the absorption edge, or of the Fermi level over the valence edge, missed our check: for 10 donors in oxides and GaN, HSE06's was always above the measured one, by a median of 0.24 eV, or 82%, and the meta-GGAs' by 0.23 to 0.29 eV. It had the right order in 39 of the 41 pairs of one lab's samples that differ by over 0.05 eV. Between two shapes of cell, for 120 donors and acceptors in r²SCAN, the dopant's effect on the Fermi level differed by a median of 0.006 eV (2% of its depth), and for one in ten by over 0.04 eV (9%). Its effect on the mass differed by under 4% of the mass for nine in ten."], "members": [{"member": "Al", "note": "In HSE06, r²SCAN, TASK and LAK its effect on the Fermi level is uncertain.", "HSE06": 1.389, "r²SCAN": 1.318, "TASK": 1.181, "LAK": 1.251}, {"member": "Ga", "note": "In HSE06, r²SCAN, TASK and LAK its effect on the Fermi level is uncertain. In r²SCAN, TASK and LAK it mixes so much with the band that its mass is rough.", "HSE06": 1.372, "r²SCAN": 1.3, "TASK": 1.131, "LAK": 1.235}, {"member": "In", "note": "In HSE06 it has a moment. In TASK its carriers are neither clearly free nor clearly bound. In HSE06, r²SCAN and LAK its effect on the Fermi level is uncertain. In TASK a band edge isn't well defined. In HSE06, r²SCAN and LAK it mixes so much with the band that its mass is rough.", "HSE06": 1.295, "r²SCAN": 1.251, "LAK": 1.185}], "agreement": {"margin": 0.03, "all methods": {"on_each_member's_sign": {"agree": 3, "disagree": 0}, "on_each_pair's_order": {"agree": 2, "disagree": 0, "too_close_to_tell": 1}}, "r²SCAN against HSE06": {"on_each_member's_sign": {"agree": 3, "disagree": 0}, "on_each_pair's_order": {"agree": 2, "disagree": 0, "too_close_to_tell": 1}, "mean_difference": -0.0623, "mean_absolute_difference_as_percent_of_the_mean_size": 4.6, "mean_absolute_difference_in_changes_between_members_as_percent_of_their_mean_size": 29.8}, "LAK against HSE06": {"on_each_member's_sign": {"agree": 3, "disagree": 0}, "on_each_pair's_order": {"agree": 2, "disagree": 0, "too_close_to_tell": 1}, "mean_difference": -0.128, "mean_absolute_difference_as_percent_of_the_mean_size": 9.5, "mean_absolute_difference_in_changes_between_members_as_percent_of_their_mean_size": 29.8}, "TASK against HSE06": {"on_each_member's_sign": {"agree": 2, "disagree": 0}, "on_each_pair's_order": {"agree": 0, "disagree": 0, "too_close_to_tell": 1}, "mean_difference": -0.225, "mean_absolute_difference_as_percent_of_the_mean_size": 16.3, "mean_absolute_difference_in_changes_between_members_as_percent_of_their_mean_size": null}}}, {"quantity": "the electrons' optical mass, in free electron masses", "methods_and_checks": ["Plane-wave PAW calculations in VASP 6.6.1 (our patched build) of ordered supercells with the undoped lattice, on r²SCAN's structures (with rVV10 in a layered host), with no spin–orbit coupling. Our own script unfolds their bands onto the host's. The masses missed our check against measured plasma energies: for 10 pairs of host and dopant, HSE06's median error was 32%, and the meta-GGAs' 19 to 34%. In HSE06, Mo in In₂O₃ got no mass, and counts as a miss. P in Ge was within 1%, Sn in In₂O₃ about 10% too light, C in GaAs 45% too heavy, and Nb in SrTiO₃ 65% too light. Two labs' masses for Al in ZnO themselves differ by a factor of 1.8. Between two shapes of cell, for 120 donors and acceptors in r²SCAN, the dopant's effect on the Fermi level differed by a median of 0.006 eV (2% of its depth), and for one in ten by over 0.04 eV (9%). Its effect on the mass differed by under 4% of the mass for nine in ten."], "members": [{"member": "Al", "note": "In HSE06, r²SCAN, TASK and LAK its effect on the Fermi level is uncertain.", "HSE06": 0.475, "r²SCAN": 0.516, "TASK": 0.538, "LAK": 0.52}, {"member": "Ga", "note": "In HSE06, r²SCAN, TASK and LAK its effect on the Fermi level is uncertain. In r²SCAN, TASK and LAK it mixes so much with the band that its mass is rough.", "HSE06": 0.457, "r²SCAN": 0.502, "TASK": 0.514, "LAK": 0.504}, {"member": "In", "note": "In HSE06 it has a moment. In TASK its carriers are neither clearly free nor clearly bound. In HSE06, r²SCAN and LAK its effect on the Fermi level is uncertain. In TASK a band edge isn't well defined. In HSE06, r²SCAN and LAK it mixes so much with the band that its mass is rough.", "HSE06": 0.498, "r²SCAN": 0.537, "LAK": 0.54}], "agreement": {"margin": 0.04, "all methods": {"on_each_member's_sign": {"agree": 3, "disagree": 0}, "on_each_pair's_order": {"agree": 0, "disagree": 0, "too_close_to_tell": 3}}, "r²SCAN against HSE06": {"on_each_member's_sign": {"agree": 3, "disagree": 0}, "on_each_pair's_order": {"agree": 0, "disagree": 0, "too_close_to_tell": 3}, "mean_difference": 0.0417, "mean_absolute_difference_as_percent_of_the_mean_size": 8.7, "mean_absolute_difference_in_changes_between_members_as_percent_of_their_mean_size": null}, "LAK against HSE06": {"on_each_member's_sign": {"agree": 3, "disagree": 0}, "on_each_pair's_order": {"agree": 0, "disagree": 0, "too_close_to_tell": 3}, "mean_difference": 0.0447, "mean_absolute_difference_as_percent_of_the_mean_size": 9.4, "mean_absolute_difference_in_changes_between_members_as_percent_of_their_mean_size": null}, "TASK against HSE06": {"on_each_member's_sign": {"agree": 2, "disagree": 0}, "on_each_pair's_order": {"agree": 0, "disagree": 0, "too_close_to_tell": 1}, "mean_difference": 0.06, "mean_absolute_difference_as_percent_of_the_mean_size": 12.9, "mean_absolute_difference_in_changes_between_members_as_percent_of_their_mean_size": null}}}, {"quantity": "the electrons' optical mass over that of the undoped host's rigid bands with as many, less one, in %", "methods_and_checks": ["Plane-wave PAW calculations in VASP 6.6.1 (our patched build) of ordered supercells with the undoped lattice, on r²SCAN's structures (with rVV10 in a layered host), with no spin–orbit coupling. Our own script unfolds their bands onto the host's. Between two shapes of cell, for 120 donors and acceptors in r²SCAN, the dopant's effect on the Fermi level differed by a median of 0.006 eV (2% of its depth), and for one in ten by over 0.04 eV (9%). Its effect on the mass differed by under 4% of the mass for nine in ten."], "members": [{"member": "Al", "note": "In HSE06, r²SCAN, TASK and LAK its effect on the Fermi level is uncertain.", "HSE06": -1.0, "r²SCAN": 2.0, "TASK": 2.0, "LAK": 2.0}, {"member": "Ga", "note": "In HSE06, r²SCAN, TASK and LAK its effect on the Fermi level is uncertain. In r²SCAN, TASK and LAK it mixes so much with the band that its mass is rough.", "HSE06": -5.0, "r²SCAN": -1.0, "TASK": -3.0, "LAK": -1.0}, {"member": "In", "note": "In HSE06 it has a moment. In TASK its carriers are neither clearly free nor clearly bound. In HSE06, r²SCAN and LAK its effect on the Fermi level is uncertain. In TASK a band edge isn't well defined. In HSE06, r²SCAN and LAK it mixes so much with the band that its mass is rough.", "HSE06": 4.0, "r²SCAN": 6.0, "LAK": 6.0}], "agreement": {"margin": 8.0, "all methods": {"on_each_member's_sign": {"agree": 0, "disagree": 0, "too_close_to_tell": 3}, "on_each_pair's_order": {"agree": 0, "disagree": 0, "too_close_to_tell": 3}}, "r²SCAN against HSE06": {"on_each_member's_sign": {"agree": 0, "disagree": 0, "too_close_to_tell": 3}, "on_each_pair's_order": {"agree": 0, "disagree": 0, "too_close_to_tell": 3}, "mean_difference": 3.0, "mean_absolute_difference_as_percent_of_the_mean_size": null, "mean_absolute_difference_in_changes_between_members_as_percent_of_their_mean_size": null}, "LAK against HSE06": {"on_each_member's_sign": {"agree": 0, "disagree": 0, "too_close_to_tell": 3}, "on_each_pair's_order": {"agree": 0, "disagree": 0, "too_close_to_tell": 3}, "mean_difference": 3.0, "mean_absolute_difference_as_percent_of_the_mean_size": null, "mean_absolute_difference_in_changes_between_members_as_percent_of_their_mean_size": null}, "TASK against HSE06": {"on_each_member's_sign": {"agree": 0, "disagree": 0, "too_close_to_tell": 2}, "on_each_pair's_order": {"agree": 0, "disagree": 0, "too_close_to_tell": 1}, "mean_difference": 2.5, "mean_absolute_difference_as_percent_of_the_mean_size": null, "mean_absolute_difference_in_changes_between_members_as_percent_of_their_mean_size": null}}}, {"quantity": "the rise of the vertical absorption edge with electrons, at the undoped lattice, in eV", "methods_and_checks": ["Plane-wave PAW calculations in VASP 6.6.1 (our patched build) of ordered supercells with the undoped lattice, on r²SCAN's structures (with rVV10 in a layered host), with no spin–orbit coupling. Our own script unfolds their bands onto the host's. None of these functionals has the carriers' dynamical screening, which narrows a real doped crystal's gap, and only the hybrid has part of their exchange. The rise of the absorption edge, or of the Fermi level over the valence edge, missed our check: for 10 donors in oxides and GaN, HSE06's was always above the measured one, by a median of 0.24 eV, or 82%, and the meta-GGAs' by 0.23 to 0.29 eV. It had the right order in 39 of the 41 pairs of one lab's samples that differ by over 0.05 eV."], "members": [{"member": "Al", "note": "In HSE06, r²SCAN, TASK and LAK its effect on the Fermi level is uncertain.", "HSE06": 1.447, "r²SCAN": 1.462, "TASK": 1.158, "LAK": 1.403}, {"member": "Ga", "note": "In HSE06, r²SCAN, TASK and LAK its effect on the Fermi level is uncertain. In r²SCAN, TASK and LAK it mixes so much with the band that its mass is rough.", "HSE06": 1.283, "r²SCAN": 1.313, "TASK": 0.901, "LAK": 1.263}, {"member": "In", "note": "In HSE06 it has a moment. In TASK its carriers are neither clearly free nor clearly bound. In HSE06, r²SCAN and LAK its effect on the Fermi level is uncertain. In TASK a band edge isn't well defined. In HSE06, r²SCAN and LAK it mixes so much with the band that its mass is rough.", "HSE06": 1.155, "r²SCAN": 1.301, "LAK": 1.252}], "agreement": {"margin": 0.03, "all methods": {"on_each_member's_sign": {"agree": 3, "disagree": 0}, "on_each_pair's_order": {"agree": 2, "disagree": 0, "too_close_to_tell": 1}}, "r²SCAN against HSE06": {"on_each_member's_sign": {"agree": 3, "disagree": 0}, "on_each_pair's_order": {"agree": 2, "disagree": 0, "too_close_to_tell": 1}, "mean_difference": 0.0637, "mean_absolute_difference_as_percent_of_the_mean_size": 4.9, "mean_absolute_difference_in_changes_between_members_as_percent_of_their_mean_size": 44.9}, "LAK against HSE06": {"on_each_member's_sign": {"agree": 3, "disagree": 0}, "on_each_pair's_order": {"agree": 2, "disagree": 0, "too_close_to_tell": 1}, "mean_difference": 0.011, "mean_absolute_difference_as_percent_of_the_mean_size": 4.1, "mean_absolute_difference_in_changes_between_members_as_percent_of_their_mean_size": 48.3}, "TASK against HSE06": {"on_each_member's_sign": {"agree": 2, "disagree": 0}, "on_each_pair's_order": {"agree": 1, "disagree": 0}, "mean_difference": -0.336, "mean_absolute_difference_as_percent_of_the_mean_size": 24.6, "mean_absolute_difference_in_changes_between_members_as_percent_of_their_mean_size": 56.7}}}, {"quantity": "the lattice's mean linear strain over the dopants' density, in Å³", "methods_and_checks": ["r²SCAN in VASP 6.6.1 (our patched build): the stress of an ordered supercell, relaxed at the undoped lattice, over the host's stiffness. Against measured lattices, for 17 dopants in Si, Ge, diamond, GaAs, GaSb and two oxides, the median error in the strain over the dopants' density was 0.25 Å³, or 9%, with every sign right, which passed our check. In those oxides, Nb's in SrTiO₃ was 1% too large, and Sn's in In₂O₃ 37% too small. It has no layered host."], "members": [{"member": "Al", "note": "In HSE06, r²SCAN, TASK and LAK its effect on the Fermi level is uncertain.", "r²SCAN": -1.31}, {"member": "Ga", "note": "In HSE06, r²SCAN, TASK and LAK its effect on the Fermi level is uncertain. In r²SCAN, TASK and LAK it mixes so much with the band that its mass is rough.", "r²SCAN": -1.03}, {"member": "In", "note": "In HSE06 it has a moment. In TASK its carriers are neither clearly free nor clearly bound. In HSE06, r²SCAN and LAK its effect on the Fermi level is uncertain. In TASK a band edge isn't well defined. In HSE06, r²SCAN and LAK it mixes so much with the band that its mass is rough.", "r²SCAN": 2.93}]}]}